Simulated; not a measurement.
{"material": "amorphous Hf₆₆Nb₃₄ oxide", "nominal_atomic_percent": {"Hf": 20.82, "Nb": 10.73, "O": 68.45}, "how_its_cells_were_made": "The learned potential PET-MAD-S 1.6 cooled 6 melts of about 99 atoms (starting temperature 4100 to 4400 K) at 91 to 97 K/ps, with its pressure corrected to DFT's, to 45% of their starting temperature, and then to 300 K in a few ps. VASP, in r²SCAN+rVV10 without spin, then relaxed each glass's atoms and volume at 0 K. Springs kept the hot anions from pairing. So fast a quench leaves more disorder than a real glass has, and the composition may really crystallise or unmix.", "cell": "Number 4 of 6. One cell's values scatter about the glass's.", "atoms_in_the_cell": {"Hf": 21, "Nb": 10, "O": 67}, "structure": {"method": "A learned potential's quench, last relaxed in r²SCAN+rVV10 by our DFT code.", "cubic_cell_side_angstrom": 10.613, "positions_angstrom": {"Hf": [[2.24, 0.5, 4.7], [1.02, 8.23, 4.19], [4.09, 4.17, 9.72], [8.96, 5.38, 1.23], [5.59, 3.64, 1.95], [2.52, 1.74, 1.0], [8.27, 8.71, 0.96], [5.39, 10.29, 10.38], [1.72, 5.27, 1.66], [7.13, 6.01, 3.69], [10.42, 3.14, 10.14], [5.72, 0.27, 7.0], [6.79, 7.88, 6.35], [7.3, 5.87, 9.0], [9.13, 9.46, 7.74], [1.1, 6.6, 9.1], [7.32, 2.6, 9.3], [4.23, 8.61, 4.38], [5.9, 1.35, 4.09], [0.13, 3.05, 3.23], [2.37, 5.27, 5.17]], "Nb": [[5.72, 4.23, 6.37], [2.6, 2.4, 7.62], [10.11, 2.05, 6.74], [9.76, 6.65, 6.57], [8.53, 1.11, 1.62], [4.98, 7.07, 0.89], [2.54, 8.58, 1.4], [0.37, 10.13, 10.08], [3.08, 9.19, 7.64], [9.01, 10.04, 4.34]], "O": [[2.14, 3.84, 6.52], [6.12, 1.09, 8.82], [4.29, 5.02, 5.56], [4.31, 3.46, 7.78], [10.17, 3.15, 5.2], [9.31, 9.04, 9.76], [10.37, 5.5, 7.89], [0.23, 5.46, 0.1], [8.24, 7.24, 7.85], [0.09, 8.05, 7.58], [9.23, 0.47, 6.2], [4.32, 0.13, 4.27], [1.95, 10.11, 8.73], [8.82, 1.76, 10.32], [2.43, 5.14, 9.31], [1.98, 4.37, 3.51], [1.33, 7.3, 2.34], [2.41, 9.43, 3.24], [6.05, 7.55, 4.44], [2.95, 7.09, 4.5], [4.7, 2.8, 3.48], [5.39, 5.81, 2.28], [8.76, 2.64, 7.82], [8.29, 6.25, 5.39], [4.38, 0.89, 0.92], [9.81, 10.24, 1.17], [0.73, 1.38, 10.57], [1.2, 3.38, 1.11], [6.04, 6.21, 7.17], [8.82, 8.6, 5.85], [8.27, 6.82, 10.52], [9.46, 2.91, 1.63], [3.63, 3.88, 1.12], [7.29, 10.59, 0.46], [6.8, 4.12, 8.06], [3.93, 8.7, 0.03], [7.86, 9.98, 2.75], [8.2, 7.02, 2.32], [7.46, 4.52, 2.25], [4.97, 8.92, 6.32], [1.74, 1.67, 3.07], [3.66, 0.9, 6.87], [10.27, 0.32, 8.47], [5.44, 5.91, 9.96], [6.3, 8.4, 0.41], [9.41, 1.23, 3.44], [7.12, 9.51, 7.68], [2.49, 9.26, 5.74], [0.61, 6.49, 5.32], [4.65, 9.8, 8.55], [0.68, 2.76, 8.32], [1.96, 10.3, 0.88], [1.12, 8.22, 10.43], [1.37, 1.41, 6.29], [4.38, 8.27, 2.37], [8.5, 4.34, 10.02], [6.94, 10.48, 5.15], [10.39, 5.04, 2.65], [9.77, 8.51, 3.51], [3.11, 6.56, 0.8], [2.99, 2.36, 9.58], [2.68, 7.46, 8.03], [6.73, 4.33, 4.83], [5.91, 2.15, 6.0], [6.87, 1.91, 2.36], [5.89, 3.31, 10.57], [0.43, 10.16, 4.67]]}}, "density": {"method": "The volume that VASP's r²SCAN+rVV10 gave after the learned potential's quench.", "known_error": "It was 4% from the measured density (root mean square) in 45 oxide glasses and dense films.", "g_per_cm3": 7.99}, "thermal_conductivity": {"method": "Calculated by the harmonic theory of Allen and Feldman, in r²SCAN+rVV10 without spin, by our plane-wave PAW DFT code. That relaxed the cell's atoms again at its volume, to 0.003 eV/Å, and found its force constants by perturbation theory, at 500 eV and Γ. They were interpolated to 4×4×4 wavevectors, with the long-ranged forces of the Born charges. A mode's diffusivity sums its couplings to the others by the heat flux, and we gave that sum's delta function a Gaussian's standard deviation of 1.2 meV, which is four spacings of the lower half of the modes. The modes have Bose–Einstein statistics, and the structure is frozen at every temperature. Anharmonicity, the long free paths of sound waves, any electrons' heat and a film's interfaces are left out.", "known_error": "It usually reads low, and it failed its check on films. For about 55 bulk oxide glasses at room temperature, it gave a median 0.8 of the measured value, and 0.65 to 1.1 for eight in ten. About a quarter of those were measured as diffusivities, which we multiplied by our own heat capacities. For 19 oxide and nitride films the median was 0.8 too, but that range was 0.5 to 1.6, and it predicted the changes between one laboratory's films no better than assuming none. In–Zn and In–Ga–Zn oxides read 0.45 to 0.75, and no oxide of Hf or Zr could be checked. Other temperatures are nearly unchecked, and the cold values can be much lower still, as Si₃N₄'s was at 100 K.", "at_300_k_w_per_m_k": 0.891, "along_x_y_and_z_at_300_k_w_per_m_k": [0.922, 0.867, 0.884], "by_temperature_w_per_m_k": {"100 K": 0.419, "150 K": 0.591, "200 K": 0.723, "250 K": 0.82, "300 K": 0.891, "400 K": 0.98, "500 K": 1.03, "600 K": 1.06}}, "dielectric_response": {"method": "Perturbation theory in r²SCAN+rVV10 by our DFT code, on a shifted 2×2×2 mesh, with the ions' part from the harmonic modes at Γ. One soft mode can dominate that part in a cell.", "known_error": "These weren't themselves checked against measurements. In 356 oxide cells both constants were a median 2% above those of a method in VASP, whose static constant erred by about 25% against measured oxides. That one was 1.6 to 1.8 times too high for five of nine films with much La or Zr, and only 0.4 to 0.6 of the four highest measured constants, those of Nb₂O₅, SrTa₂O₆, LaLuO₃ and a bismuth borate.", "electronic_dielectric_constant": 4.8, "static_dielectric_constant": 22.1, "mean_born_charges_e": {"Hf": 5.24, "Nb": 6.01, "O": -2.54}}, "run_times": ["r²SCAN+rVV10 relaxation, perturbation theory with a field and Allen–Feldman sums in our DFT code (98 atoms): 877 s on 16 vCPUs (AMD EPYC)."]}